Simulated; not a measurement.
{"formula": "Zr15VO32", "space_group": "P1", "property": "spontaneous polarisation and its reversal", "method": {"name": "r²SCAN+U (U = 1 eV on V), with a search for a non-polar structure from which the Berry phase could be followed, at 0 K", "program": "The DFT code, with our own scripts for that search", "known_error": "The error of these figures isn't known, since our tests against measurement counted no such run."}, "notes": ["The remaining notes are on the crystal's structure and ground state.", "r²SCAN+U can choose the wrong magnetic order, or give one to a crystal that really has none.", "A U can give moments to a compound with one d electron that really has none, as it does the metal SrVO₃, and VO₂, whose ions really pair."], "caution": "Some of these results are doubtful; see the notes after them.", "values": {"spontaneous_polarisation_μC_per_cm2": null, "switching_barrier_upper_bound_meV_per_atom": null, "polar_well_depth_upper_bound_meV_per_atom": null, "ideal_switching_field_upper_bound_MV_per_cm": null}, "structure": {"cell": {"a": 5.176, "b": 10.287, "c": 10.709, "alpha": 98.96, "beta": 90.37, "gamma": 90.63}, "sites": [["Zr", "1a", 0, 0, 0], ["Zr", "1a", 0.0085, 0.0003, 0.5019], ["Zr", "1a", -0.002, 0.5074, 0.0067], ["Zr", "1a", 0.4194, 0.997, 0.7527], ["Zr", "1a", 0.4226, 0.5014, 0.254], ["Zr", "1a", 0.4222, 0.0012, 0.2502], ["Zr", "1a", 0.4922, 0.7256, 0.0388], ["Zr", "1a", 0.5141, 0.223, 0.5391], ["Zr", "1a", 0.5067, 0.7232, 0.5465], ["Zr", "1a", 0.5066, 0.2296, 0.0397], ["Zr", "1a", 0.914, 0.7165, 0.7937], ["Zr", "1a", 0.9181, 0.7271, 0.2932], ["Zr", "1a", 0.9265, 0.225, 0.7896], ["Zr", "1a", 0.9265, 0.2259, 0.2897], ["Zr", "1a", 1.0089, 0.5026, 0.5065], ["V", "1a", 0.4219, 0.4804, 0.7384], ["O", "1a", 0.1376, 0.8944, 0.8248], ["O", "1a", 0.1421, 0.8961, 0.3256], ["O", "1a", 0.1501, 0.3947, 0.3271], ["O", "1a", 0.1781, 0.4075, 0.8179], ["O", "1a", 0.2149, 0.14, 0.6591], ["O", "1a", 0.2068, 0.6373, 0.1666], ["O", "1a", 0.2091, 0.1404, 0.1577], ["O", "1a", 0.22, 0.6283, 0.6684], ["O", "1a", 0.1743, 0.6532, 0.9271], ["O", "1a", 0.2181, 0.1406, 0.9074], ["O", "1a", 0.2177, 0.6392, 0.4149], ["O", "1a", 0.2247, 0.1386, 0.4082], ["O", "1a", 0.2849, 0.3978, 0.0721], ["O", "1a", 0.284, 0.8942, 0.5755], ["O", "1a", 0.2768, 0.897, 0.0758], ["O", "1a", 0.304, 0.3962, 0.5751], ["O", "1a", 0.6594, 0.3396, 0.7161], ["O", "1a", 0.6399, 0.8323, 0.2186], ["O", "1a", 0.6502, 0.3342, 0.2162], ["O", "1a", 0.6449, 0.8319, 0.7193], ["O", "1a", 0.6702, 0.5839, 0.879], ["O", "1a", 0.7074, 0.0919, 0.882], ["O", "1a", 0.7087, 0.5877, 0.3862], ["O", "1a", 0.712, 0.0883, 0.3835], ["O", "1a", 0.7261, 0.092, 0.6354], ["O", "1a", 0.7248, 0.5863, 0.6343], ["O", "1a", 0.7179, 0.0906, 0.1324], ["O", "1a", 0.7175, 0.5912, 0.1341], ["O", "1a", 0.7821, 0.8321, 0.4701], ["O", "1a", 0.7671, 0.8337, 0.9665], ["O", "1a", 0.7946, 0.3299, 0.4688], ["O", "1a", 0.7941, 0.3325, 0.9624]], "relaxed_in": "r²SCAN+U (U = 1 eV on V)", "starting_structure": "a calculated one from the Materials Project"}, "ground_state": {"method": "r²SCAN+U", "program": "dft", "energy_above_hull_meV_per_atom": 16, "magnetic_order": "ferromagnetic", "kind_of_order_is_decided_in_this_method": false}, "notes_on_the_results": {"notes": ["No polarisation or barrier is given. The reference is a non-polar structure halfway to the reversed crystal, but the electrons' state and its Berry phase couldn't be followed smoothly to it. Each atom is taken straight to a nearby place of its kind in the reversed copy, so routes on which a group turns far, and most on which layers slide, aren't tried.", "Relaxed with its symmetry held, the reference has space group P-1, and came out 63.7 meV per atom above the crystal.", "With its own axes and origin, it has a = 5.114 Å, b = 10.166 Å, c = 10.208 Å, alpha = 90.27°, beta = 90.71° and gamma = 91.75°, with Zr at 1a (0, 0, 0), Zr at 1b (0, 0, 0.5), Zr at 1c (0, 0.5, 0), Zr at 2i (0.0014, 0.2526, 0.7458), Zr at 2i (0.0308, 0.2464, 0.2494), Zr at 2i (0.4852, 0.746, 0.5006), Zr at 2i (0.4862, 0.7546, 0.9934), Zr at 2i (0.4961, 0.0043, 0.7476), Zr at 2i (0.4971, 0.4938, 0.759), V at 1g (0, 0.5, 0.5), O at 2i (0.1186, 0.6371, 0.5996), O at 2i (0.2213, 0.6047, 0.3635), O at 2i (0.2246, 0.3766, 0.8636), O at 2i (0.2278, 0.8693, 0.1302), O at 2i (0.2366, 0.8746, 0.881), O at 2i (0.2388, 0.626, 0.8614), O at 2i (0.243, 0.882, 0.6325), O at 2i (0.2488, 0.8697, 0.3811), O at 2i (0.2506, 0.3716, 0.1083), O at 2i (0.2525, 0.138, 0.6301), O at 2i (0.2561, 0.1168, 0.3835), O at 2i (0.2653, 0.1187, 0.1315), O at 2i (0.2691, 0.1236, 0.8804), O at 2i (0.2745, 0.622, 0.1155), O at 2i (0.2763, 0.3928, 0.5996) and O at 2i (0.3766, 0.3459, 0.3403).", "Another reference, in space group P-1, lies 63.7 meV per atom above the crystal. It gives no polarisation, since a point on the way to it couldn't be calculated.", "The calculations for the lowest reference didn't settle, so no depth is given for the polar well.", "With a U this crystal's electrons have several states, which weren't searched again in the reference. That could therefore lie lower, so its energy, the well's depth and the field aren't given as values. Where a reference slides back into the crystal, it is relaxed again from a symmetric filling of the orbitals, which can leave it tens of meV per atom too high.", "The remaining notes are on the crystal's structure and ground state.", "The magnetic order is undecided, since the lowest states are too close to rank with confidence."]}, "run_times": {"this_property": ["r²SCAN+U relaxation, 4 runs (48 atoms, 20 k-points, spin-polarised): from 28 s (2 steps) to 2.4 min (16 steps) on 16 vCPUs (AMD EPYC), summing to 5.7 min.", "r²SCAN+U single point, 2 runs (48 atoms, 72 k-points, spin-polarised): 67 to 81 s each on 16 vCPUs (AMD EPYC).", "r²SCAN+U single point with band energies, 4 runs (48 atoms, 72 k-points, spin-polarised): from 2.0 min to 3.5 min (both of those: bands at 75 k-points) on 16 vCPUs (AMD EPYC), summing to 9.8 min.", "r²SCAN+U single point with Berry-phase polarisation, 19 runs (48 atoms, 45 k-points, spin-polarised): 5.8 to 12 min each on 16 vCPUs (AMD EPYC), summing to 2.8 h.", "r²SCAN+U single point with Berry-phase polarisation, with its SCF unconverged, 2 runs (48 atoms, 45 k-points, spin-polarised): 9.5 to 24 min each on 16 vCPUs (AMD EPYC).", "Together these used 59 vCPU-hours."]}}